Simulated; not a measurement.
{"fragment": "CO", "formula": "CO", "covered_by": "C*, 13 in the cell, or 11.6 a nm²", "face": "Mo(110)", "about": "Part of a network of reactions for the thermal atomic layer deposition of Mo on itself. The slab was cut from the crystal at rev-vdW-DF2's lattice (a = 3.149 Å), and is 6.7 Å thick, with its lowest 50% of atoms held. In rev-vdW-DF2's tests of this slab with Cl, CO and an adatom, a finer k-mesh than the energies' moved an energy of adsorption by up to 0.03 eV (1.5%), a wider cell (where the site was the same) by 0.02 eV (0.8%), and more held layers by 0.02 eV (0.9%), where the percentages are of those energies' mean size. ", "method": "Plane-wave PAW DFT in our DFT code. rev-vdW-DF2 made the structures and vibrations, from starts that learned potentials proposed, and r²SCAN+rVV10, optB88-vdW and RPBE are single points on those structures. optB88-vdW is close kin to rev-vdW-DF2, so their agreement shows little. RPBE has no dispersion, so it binds large fragments too weakly, to the slab and to each other. A star marks what is adsorbed. Energies are electronic, with no zero-point energy unless they say so. PET-MAD ran with D3 dispersion. The slab is Mo64, with its lowest 32 atoms held, in a cell of 1.12 nm² by 22.5 Å, with a dipole correction. Its k-mesh is 2×2 shifted for structures and 3×3 for energies, which are extrapolated from a Gaussian smearing of 0.2 eV. Each energy had a search for lower electronic states. rev-vdW-DF2's also tested for a magnet, and the other methods have spin only where it found one. In a bond or a structure the slab's atoms are marked (s) and the layer's (l), and z is from the slab's highest atom under the layer alone. Atoms count as bonded within 1.22 times the sum of their covalent radii plus 0.1 Å, and hollows of different stacking aren't told apart. Wavenumbers are with the slab held still, so by the reduced mass the stretch of a bond to one of its atoms is too low, by up to about half where that atom is much the lighter. The layer is held still too, so the stretch of a heavy atom's bond to one of its light atoms can be several times too low. The layer's copies are spectators, and whatever the equation names is added to them. Every structure has that same count, which stay whole on the slab but are arranged anew, and its energy is taken against the layer alone, as its own search arranged it, which needn't be the lowest way. What is added can squeeze the spectators into the rest of a small cell, which can cost more than on a wide face at this coverage. Only a metal atom that is added, bare or in a complex, may bond to spectators, and not if one of its ligands is their like. Any other bond to one counts as another species, and so as another step. Whether such a layer would form, or last at a process's temperature, isn't tested here.", "the_layer_alone_in_rev-vdW-DF2": {"copies_by_their_bonds": {"C to 5 Mo": 7, "C to 3 Mo": 3, "C to 4 Mo": 2, "C to 6 Mo": 1}, "copies_under_a_slab_atom": 6, "it_rebuilds_the_face": "It moves atoms of the slab by up to about 1.6 Å."}, "known_errors": ["Against 9 binding energies of H, O and small molecules on Ru, Rh and Ir, derived from measurements, the mean absolute error was 0.33 eV (29% of the mean size) in rev-vdW-DF2, 0.49 (43%) in r²SCAN+rVV10, 0.33 (29%) in optB88-vdW and 0.29 (25%) in RPBE. In rev-vdW-DF2, all of them were too strong. RPBE's error is mostly that of NH₃ and two alkanes, which it binds too weakly or not at all. In rev-vdW-DF2, 7 differences between them of over 0.2 eV (0.61 on average) were 25% off, and 100% had the right sign. So rev-vdW-DF2 missed our pass mark (0.2 eV and 25%, with differences under 50% off and 85% right in sign). Trends between faces are barely tested. No measured case had a halogen, a precursor or a large ligand, or was on Mo or a compound.", "That check is of clean faces. Among spectators only two values were checked, water's binding among O on Ru and CO's barrier to burning among O on Rh (with 0.44 of a layer, against the measured 0.5), and the mean absolute error was 0.18 eV (20% of the mean size) in rev-vdW-DF2, 0.33 (37%) in r²SCAN+rVV10, 0.18 (21%) in optB88-vdW and 0.27 (30%) in RPBE. These are too few for a pass.", "A lower arrangement may exist. A fragment that is no step's reactant has seldom had such a start.", "Of 161 random states and tops on covered faces, a search twice as long from another seed found one lower by over 0.1 eV for 29 (18%), by 1.12 eV at most, and only a higher one for 25. It found one for 1 of the 2 that had none.", "In 14 random cases with no spin in the narrower cells, VASP's r²SCAN+rVV10 gave the saddles' heights over their two ends within 0.008 eV of this program's on average (1.0% of their mean size), and 0.04 eV at worst."], "search": "The learned potential PET-MAD relaxed 128 starts, and then 64 changes to the lowest. Some were set aside, as two spectators came within bonding distance (39 starts); it bonded to a spectator (2 starts). Another learned potential relaxed the lowest again. DFT relaxed 2 of the proposed structures.", "reaction": "CO(g) → CO*", "its_energy_eV": {"covered": {"rev-vdW-DF2": -1.8, "r²SCAN+rVV10": -1.9, "optB88-vdW": -1.76, "RPBE": -1.29, "range": "0.61 eV, 36% of their mean size (0.14 eV without RPBE)", "signs": "agree"}, "clean": {"rev-vdW-DF2": -1.97, "r²SCAN+rVV10": -2.17, "optB88-vdW": -1.91, "RPBE": -1.45}}, "rise_from_the_clean_face_eV": {"rev-vdW-DF2": 0.17, "r²SCAN+rVV10": 0.26, "optB88-vdW": 0.15, "RPBE": 0.16, "range": "0.11 eV, 59% of their mean size (0.11 eV without RPBE)", "signs": "agree"}, "in_rev-vdW-DF2": {"bonded": "C to 2 Mo", "bonded_on_the_clean_face": "C to 2 Mo; O to 1 Mo", "bonds_to_the_slab_Å": {"C1–Mo(s)": [2.01, 2.6]}, "own_bonds_Å": {"C1–O2": 1.17}, "bader_charge_e": -0.51, "bader_charges_e": {"C1": 0.59, "O2": -1.1}, "work_function_eV": {"the_layer_alone": 4.79, "with_it": 4.91}, "wavenumbers_cm-1": "48 96 352 385 428 1835", "to_the_nearest_spectators_Å": ["C1–C(l) 3.06", "C1–C(l) 3.13", "C1–C(l) 3.29"], "structure_Å": "C1 0.00 0.00 0.36; O2 -0.12 0.49 1.42; Mo(s) -1.51 1.40 -1.23; Mo(s) 0.45 -1.00 -1.33; C(l) -3.01 0.04 -0.19; C(l) 2.29 -2.10 -0.02; C(l) -0.01 2.81 -1.37"}, "notes_on_the_results": {"doubts": ["CO*, with the layer, moves an atom of the slab by about 1.84 Å, so it doesn't simply lie on the face as that was cut."]}, "run_times": ["a search for a fragment's layers with the learned potential PET-MAD (82 atoms): 2,179 s on 16 vCPUs (AMD EPYC).", "anneals by molecular dynamics, and relaxations with a learned potential, and not DFT (77 atoms): 88 s on one shared H100.", "relaxations with a learned potential, and not DFT, 2 runs (77 to 79 atoms): 1 to 2 s each on one shared H100.", "rev-vdW-DF2 relaxation of a slab in our DFT code, 7 runs (77 to 79 atoms): 50 to 127 s each on 16 vCPUs (AMD EPYC).", "rev-vdW-DF2 single point on a slab in our DFT code, with a search for lower electronic states, 5 runs (77 to 79 atoms): 27 to 364 s each on 16 vCPUs (AMD EPYC, Intel Xeon).", "a search for a fragment's poses with the learned potential PET-MAD (66 atoms): 71 s on 16 vCPUs (AMD EPYC).", "a search for a fragment's poses among spectators with the learned potential PET-MAD (79 atoms): 783 s on 16 vCPUs (AMD EPYC).", "r²SCAN+rVV10 single point on a slab in our DFT code, with a search for lower electronic states, 3 runs (77 to 79 atoms): 110 to 412 s each on 16 vCPUs (AMD EPYC, Intel Xeon).", "optB88-vdW single point on a slab in our DFT code, with a search for lower electronic states, 3 runs (77 to 79 atoms): 45 to 66 s each on 16 vCPUs (AMD EPYC, Intel Xeon).", "RPBE single point on a slab in our DFT code, with a search for lower electronic states, 3 runs (77 to 79 atoms): 33 to 73 s each on 16 vCPUs (AMD EPYC, Intel Xeon).", "rev-vdW-DF2 force constants of an adsorbate by finite differences in our DFT code (79 atoms): 270 s on 16 vCPUs (Intel Xeon)."]}